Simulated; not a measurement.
{"formula": "MgHfIrAl", "space_group": "F-43m", "property": "spin–orbit splittings at the band edges", "method": {"name": "r²SCAN with spin–orbit coupling", "program": "dft", "known_error": "In our tests on 11 semiconductors with no atom heavier than tellurium, r²SCAN's split-off energies were typically 5% under the measured ones (in Carrier and Wei, arXiv:cond-mat/0403409), while its gaps are usually too narrow, and its spin splittings have had only one test against measurement (Sakano et al., arXiv:1205.3005)."}, "notes": ["The bands, and so the gap, were made self-consistent with spin–orbit coupling, with no atom moved.", "Coordinates of k are in the reciprocal axes of the conventional cell.", "The remaining notes are on the crystal's structure and ground state.", "In an intermetallic compound, boride, carbide or silicide of a transition metal, the gap in r²SCAN can be too wide as well as too narrow."], "values": {"r²SCAN_gap_without_the_coupling_eV": 1.22, "r²SCAN_gap_with_the_coupling_eV": 1.2, "valence_top_at": "near k = (0.47, 0.47, 0.47)", "conduction_bottom_at": "X", "valence_spin_splitting_meV": 29, "valence_spin_splitting_coefficient_α_eV_Å": 0.31, "conduction_spin_splitting_meV": 0, "conduction_spin_splitting_coefficient_α_eV_Å": "under 0.05"}, "structure": {"cell": {"a": 6.387}, "sites": [["Mg", "4a", 0, 0, 0], ["Hf", "4c", 0.25, 0.25, 0.25], ["Ir", "4b", 0.5, 0.5, 0.5], ["Al", "4d", 0.75, 0.75, 0.75]], "relaxed_in": "r²SCAN", "starting_structure": "a calculated one from the Open Quantum Materials Database"}, "ground_state": {"method": "r²SCAN", "program": "dft", "energy_above_hull_meV_per_atom": 56, "magnetic_order": "none"}, "notes_on_the_results": {"notes": ["Without the coupling, neither edge is a threefold level that lies clear of the other bands, so no split-off energy is given.", "Spins at the valence edge: the band's two branches lie 29 meV apart. The edge lies 0.047 Å⁻¹ from L, where time reversal makes them meet, and 8.3 meV higher than the band there. Near L they part by 2αk, with a linear coefficient α of 0.31 eV Å along [1 1 1] and next to nothing across it. The two branches carry next to no spin.", "Spins at the conduction edge: the band's two branches lie within 1 meV of each other. Near X they have no splitting that is linear in k, or one with a coefficient under 0.05 eV Å. The fit gives about 0.026, which is too small to be resolved here."]}, "run_times": {"this_property": ["r²SCAN+SOC single point with band energies (4 atoms, 5×5×5 k-mesh, with a search for the band edges over many further k-points): 11 s on 4 vCPUs (AMD EPYC)."]}}